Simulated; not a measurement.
{"formula": "Pt6GaSb", "space_group": "P4/mmm", "property": "relaxed structure and formation energy", "method": {"name": "r²SCAN", "program": "our DFT code", "known_error": "On alloys and other crystals with few anions or none in our tests, it missed measured formation enthalpies by 0.05 eV per atom and volumes by 1.5% on average. Its competing phases and elements may have used any of our builds. Put on one zero, their energies agreed within 0.13 meV per atom in nine of ten, but about one magnetic run in fifty ended in another state."}, "notes": ["A learned potential took the relaxation's first steps, and DFT finished it. No distortion of lower symmetry was looked for, except any that an order of spins or orbitals brings, so the crystal may be unstable against one.", "The values with spin–orbit coupling rest on a further run, with no atom moved. All the others leave it out. In our tests on six compounds, our DFT code and VASP differed by 0.01 eV per atom on average in the coupling's effect on the formation energy.", "The hull is built from a list of measured and predicted phases of these elements, in the same method. Most of those were relaxed by a learned potential and then loosely by DFT, which in a few left the potential's cell as it was.", "In our tests the cohesive energies of 22 transition metals missed by 0.4 eV per atom on average, and a compound carries its elements' errors in proportion.", "The states at the Fermi level are averaged over about 0.1 eV.", "A label such as Pt1 counts that element's sites, in the structure's order.", "The formation energy is relative to fcc Pt, α-Ga and rhombohedral Sb.", "Our list of phases has no other structure of this formula, so none was compared."], "structure": {"cell": {"a": 3.982, "c": 7.95}, "sites": [["Pt", "1a", 0, 0, 0], ["Pt", "1b", 0, 0, 0.5], ["Pt", "4i", 0, 0.5, 0.2409], ["Ga", "1c", 0.5, 0.5, 0], ["Sb", "1d", 0.5, 0.5, 0.5]], "relaxed_in": "r²SCAN", "before_relaxation": {"source": "a calculated one from the Alexandria database", "space_group": "P4/mmm", "cell": {"a": 4.019, "c": 8.017}, "sites": [["Pt", "1a", 0, 0, 0], ["Pt", "1b", 0, 0, 0.5], ["Pt", "4i", 0, 0.5, 0.2412], ["Ga", "1c", 0.5, 0.5, 0], ["Sb", "1d", 0.5, 0.5, 0.5]]}}, "values": {"formation_energy_eV_per_atom": -0.325, "energy_above_hull_meV_per_atom": 47, "cohesive_energy_eV_per_atom": 5.26, "band_gap_eV": 0.0, "states_at_fermi_level_per_eV_per_atom": 0.38, "unenhanced_sommerfeld_coefficient_mJ_per_K2_per_mol_of_atoms": 0.9, "density_g_per_cm3": 17.94, "volume_Å3_per_atom": 15.76, "magnetic_order": "none", "formation_energy_with_spin_orbit_eV_per_atom": -0.288, "band_gap_with_spin_orbit_eV": 0.0, "states_at_fermi_level_with_spin_orbit_per_eV_per_atom": 0.44, "dimensions_of_bonding": 3, "is_polar": false, "nearest_neighbours_Å": {"Pt–Ga": 2.76, "Pt–Pt": 2.76, "Pt–Sb": 2.82}, "neighbours": {"Pt1": "8 Pt at 2.76 Å and 4 Ga at 2.82 Å [cuboctahedron]", "Pt2": "4 Sb at 2.82 Å and 8 Pt at 2.86 Å [cuboctahedron]", "Pt3": "8 Pt (2 at 2.76, 4 at 2.82 and 2 at 2.86 Å), 2 Ga at 2.76 Å and 2 Sb at 2.86 Å [cuboctahedron]", "Ga": "12 Pt (8 at 2.76 and 4 at 2.82 Å) [cuboctahedron]", "Sb": "12 Pt (4 at 2.82 and 8 at 2.86 Å) [cuboctahedron]"}, "shortest_distances_of_other_pairs_Å": {"Ga–Sb": 3.97, "Ga–Ga": 3.98, "Sb–Sb": 3.98}, "lowest_mixture_of_other_formulas": [{"formula": "Pt3Ga", "space_group": "P4/mbm", "share_of_atoms": 0.5, "formation_energy_eV_per_atom": -0.48, "structure_is_from": "the Materials Project"}, {"formula": "Pt5Sb2", "space_group": "Cmcm", "share_of_atoms": 0.438, "formation_energy_eV_per_atom": -0.302, "structure_is_by_analogy": true}, {"formula": "Pt", "share_of_atoms": 0.062}], "energy_above_that_mixture_meV_per_atom": 47}, "notes_on_the_results": {"notes": ["The relaxed crystal is itself among the listed phases, one from Alexandria.", "No lower state came from starting with parallel spins."]}, "run_times": {"relaxation_and_ground_state": ["The learned potential PET-MAD, first guess at the structure, which DFT may not use (8 atoms): 12 s on 4 vCPUs (AMD EPYC).", "Our DFT code, r²SCAN single point, 5 runs (8 atoms): from 7 s (64 k-points, spin-polarised) to 14 s (810 k-points) on 4 vCPUs (AMD EPYC), summing to 54 s.", "Our DFT code, r²SCAN relaxation (8 atoms, 294 k-points, 4 steps): 14 s on 4 vCPUs (AMD EPYC).", "Our DFT code, r²SCAN single point with band energies (8 atoms, 384 k-points, bands at 178 k-points): 15 s on 4 vCPUs (AMD EPYC).", "Our DFT code, r²SCAN single point with density of states (8 atoms, 144 k-points, 1,152-point k-mesh for the density of states): 15 s on 4 vCPUs (AMD EPYC).", "Our DFT code, r²SCAN+SOC single point with density of states (8 atoms, 144 k-points, 1,152-point k-mesh for the density of states): 19 s on 16 vCPUs (AMD EPYC).", "Together these used 12 vCPU-minutes."]}}